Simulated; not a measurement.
{"formula": "AlSeCl7", "space_group": "P1", "property": "band gap", "method": {"name": "HSE06, without phonons or spin–orbit coupling, but for the values that name the coupling", "program": "dft", "known_error": "In our tests on crystals of molecules or rare-gas atoms, HSE06's gap was 2 to 4.6 eV narrower than our G₀W₀'s and 3.8 narrower than one measured band gap, though 0.3 above one edge of absorption."}, "notes": ["Coordinates of k are in the reciprocal axes of the conventional cell."], "values": {"band_gap_eV": 4.11, "gap_type": "direct", "valence_top_at": "zone-boundary point k = (0, 0, 0.5)", "conduction_bottom_at": "zone-boundary point k = (0, 0, 0.5)", "least_direct_gap_eV": 4.11, "band_gap_with_spin_orbit_eV": 4.04}, "structure": {"cell": {"a": 6.257, "b": 8.141, "c": 9.651, "alpha": 85.5, "beta": 77.42, "gamma": 83.06}, "sites": [["Al", "1a", 0, 0, 0], ["Al", "1a", 0.2617, 0.4316, 0.4375], ["Se", "1a", 0.5825, 0.6006, 0.0083], ["Se", "1a", 0.8029, 0.0383, 0.4824], ["Cl", "1a", 0.0423, 0.2054, 0.8515], ["Cl", "1a", 0.0882, 0.9262, 0.5601], ["Cl", "1a", 0.0865, 0.059, 0.1933], ["Cl", "1a", 0.209, 0.7891, 0.9058], ["Cl", "1a", 0.2732, 0.6359, 0.2784], ["Cl", "1a", 0.3489, 0.5104, 0.6187], ["Cl", "1a", 0.4424, 0.3768, 0.9864], ["Cl", "1a", 0.4715, 0.2214, 0.3441], ["Cl", "1a", 0.5802, 0.0787, 0.6839], ["Cl", "1a", 0.6849, 0.8132, 0.4371], ["Cl", "1a", 0.6633, 0.9411, 0.0493], ["Cl", "1a", 0.7793, 0.6187, 0.7958], ["Cl", "1a", 0.836, 0.502, 0.1216], ["Cl", "1a", 0.9237, 0.3752, 0.4853]], "relaxed_in": "r²SCAN+rVV10", "starting_structure": "a calculated one from the Materials Project"}, "ground_state": {"method": "r²SCAN+rVV10", "program": "dft", "energy_above_hull_meV_per_atom": 0, "band_gap_eV": 3.17, "magnetic_order": "none"}, "notes_on_the_results": {"notes": ["The valence bands are as high at the zone-boundary point k = (0, 0.5, 0), to within 0.01 eV.", "The gap with spin–orbit coupling is HSE06's, less the 0.07 eV that the coupling takes from the gap in r²SCAN on this structure."]}, "run_times": {"this_property": ["HSE06 single point with band energies (18 atoms, 12 k-points, bands at 7 k-points): 31 s on 16 vCPUs (AMD EPYC).", "r²SCAN single point (18 atoms, 24 k-points): 24 s on 4 vCPUs (AMD EPYC).", "r²SCAN single point (18 atoms, 90 k-points): 20 s on 16 vCPUs (AMD EPYC).", "r²SCAN single point with band energies, 2 runs (18 atoms, 24 k-points): 17 s (bands at 52 k-points) and 24 s (bands at 92 k-points) on 16 vCPUs (AMD EPYC).", "r²SCAN+SOC single point with band energies (18 atoms, 24 k-points, with a search for the band edges over many further k-points): 1.8 min on 16 vCPUs (AMD EPYC).", "Together these used 55 vCPU-minutes.", "Of these, the runs added for a study of the band edges with spin–orbit coupling (methods run: r²SCAN, r²SCAN+SOC) used 47 vCPU-minutes.", "A calculation may also rest on runs that weren't added for it."]}}